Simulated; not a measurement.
{"formula": "SnC2O4", "space_group": "C2/c", "property": "dielectric response", "method": {"name": "r²SCAN perturbation theory for the field, and r²SCAN+rVV10 finite displacements for the vibrations, at 0 K", "program": "dft", "known_error": "In our tests against measurements, in r²SCAN, electronic permittivities of main-group and closed-shell compounds were typically 4% too high (65 crystals), and static ones under 20 were 4% off (85, mostly measured at room temperature)."}, "notes": ["The indices and the reflectance, at normal incidence, hold well below the gap and above the vibrations, and the polarisability is by Clausius and Mossotti's relation. A single permittivity is a mean over directions, and the single index and the reflectance follow from the mean electronic permittivity. The principal indices are listed lowest first, and the birefringence is their spread.", "Tensors have x along a and y in the plane of a and b, and a Born tensor is that of the atom at its site's listed position, with a row for each direction of the field. An element's sites are numbered in the structure's order.", "The listed frequencies are harmonic, at Γ and transverse, with each degenerate set given once. Stability away from Γ wasn't calculated.", "The values leave out spin–orbit coupling.", "The remaining notes are on the crystal's structure and ground state.", "The gap in r²SCAN+rVV10 is typically 20 to 30% too narrow, by our tests."], "structure": {"cell": {"a": 10.261, "b": 5.421, "c": 8.166, "beta": 124.76}, "sites": [["Sn", "4e", 0, 0.1245, 0.25], ["C", "8f", 0.1975, 0.2979, 0.0327], ["O", "8f", 0.066, 0.1904, 0.9596], ["O", "8f", 0.2482, 0.4735, 0.152]], "relaxed_in": "r²SCAN+rVV10", "starting_structure": "a calculated one from the Materials Project"}, "values": {"static_permittivity": 9.71, "electronic_permittivity": 3.38, "ionic_permittivity": 6.33, "refractive_index": 1.84, "principal_refractive_indices": [1.775, 1.8, 1.934], "birefringence": 0.159, "reflectance_below_the_gap": 0.087, "electronic_polarisability_Å3_per_formula_unit": 9.85, "static_permittivity_tensor": [[14.5, 0, -0.04], [0, 5.84, 0], [-0.04, 0, 8.81]], "electronic_permittivity_tensor": [[3.56, 0, 0.27], [0, 3.24, 0], [0.27, 0, 3.34]], "born_charges_e": [{"site": "Sn", "mean": 3.08, "tensor": [[3.41, 0, 0.08], [0, 2.87, 0], [0.3, 0, 2.95]]}, {"site": "C", "mean": 1.6, "tensor": [[1.53, 0.91, 0.76], [0.7, 1.78, 0.96], [0.62, 0.91, 1.47]]}, {"site": "O1", "mean": -1.65, "tensor": [[-1.84, -0.6, -0.19], [-0.86, -1.55, -0.56], [-0.47, -0.98, -1.56]]}, {"site": "O2", "mean": -1.48, "tensor": [[-1.39, -0.9, -0.61], [-0.28, -1.67, -0.78], [-0.3, -0.92, -1.39]]}], "infrared_active_frequencies_cm-1": [88, 116, 128, 154, 207, 210, 220, 280, 398, 418, 456, 474, 785, 790, 1339, 1344, 1612, 1653], "permittivity_that_each_adds": [1.9, 2.07, 0.11, 0.06, 0.61, 0.22, 0.5, 0.28, 0.08, 0.08, 0.08, 0.03, 0.06, 0.0, 0.04, 0.0, 0.12, 0.09], "other_optical_frequencies_cm-1": [65, 108, 112, 139, 149, 181, 245, 245, 271, 509, 511, 605, 606, 843, 843, 912, 913, 1463, 1464, 1634, 1635], "highest_polar_longitudinal_frequency_cm-1": 1720}, "ground_state": {"method": "r²SCAN+rVV10", "program": "dft", "energy_above_hull_meV_per_atom": 170, "magnetic_order": "none"}, "notes_on_the_results": {"notes": ["Of the 6.33 that the ions add to the mean permittivity, 2.07 comes from the vibration at 116 cm⁻¹ (kinetic energy 45% O, 35% Sn and 20% C), 1.90 from that at 88 cm⁻¹ (53% O, 30% Sn and 17% C) and 0.61 from that at 207 cm⁻¹ (75% O, 14% C and 11% Sn). The polar vibrations' mean frequency, weighted by what each adds and taken over inverse squares, is 119 cm⁻¹.", "The lowest optical vibration's kinetic energy is 90% Sn, and the highest one's 69% C and 31% O.", "The structure's symmetry forbids piezoelectricity."]}, "run_times": {"this_property": ["r²SCAN+rVV10 finite-difference Γ-point phonons with their ground state (14 atoms, 72 k-points): 53 s on 16 vCPUs (AMD EPYC).", "r²SCAN DFPT permittivity and Born charges with their ground state (14 atoms, 72 k-points, further k-points of its own for the field's response): 10 s on 16 vCPUs (AMD EPYC).", "Together these used 17 vCPU-minutes."]}}